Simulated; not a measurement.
{"formula": "Sm3Si6N11", "space_group": "P4bm", "property": "lattice thermal conductivity", "of": {"temperature_K": 600}, "method": {"name": "the phonons' Boltzmann equation with three-phonon, four-phonon and isotope scattering, and wave-like tunnelling between branches, on forces from r²SCAN", "program": "Our DFT code, phono3py 4.13 and FourPhonon 1.3, with our own scripts for the force constants", "known_error": "Our test against measurement left out runs that failed such a check."}, "notes": ["The crystal is taken as perfectly ordered, and any mixing of its elements on one kind of site, as in a solid solution, would usually lower the conductivity, and greatly if their masses differ widely.", "The 4f levels of Sm, which scatter phonons and hold heat in a real crystal, are left out.", "An element's sites are numbered in the order in which the structure lists them.", "Wavevectors q are in the reciprocal axes of the conventional cell.", "Our tests of these vibrations against measurement had no crystal with a partly filled 4f shell in the core.", "The remaining notes are on the crystal's structure and ground state.", "Sm is calculated as trivalent, with its 4f electrons held in the core, so their moment and levels are left out. Its PAW file is pslibrary's, regenerated with an added f projector that was set by agreement with VASP.", "Sm's empty 4f level may really lie below the conduction band, and narrow the gap.", "The gap in r²SCAN is usually too narrow, unless a real 4f level lies inside it."], "caution": "Some of these results are doubtful; see the notes after them.", "values": {"conductivity_W_per_m_K": null}, "structure": {"cell": {"a": 10.004, "c": 4.854}, "sites": [["Sm", "2a", 0, 0, 0], ["Sm", "4c", 0.1821, 0.6821, 0.0159], ["Si", "4c", 0.3819, 0.8819, 0.0605], ["Si", "8d", 0.0793, 0.2088, 0.5494], ["N", "2b", 0.5, 0, 0.0907], ["N", "4c", 0.3472, 0.8472, 0.7134], ["N", "8d", 0.0773, 0.2271, 0.1958], ["N", "8d", 0.0796, 0.8199, 0.6651]], "relaxed_in": "r²SCAN", "starting_structure": "a calculated one from the Materials Project"}, "ground_state": {"method": "r²SCAN", "program": "our DFT code", "energy_above_hull_meV_per_atom": 0, "magnetic_order_without_4f_moments": "none"}, "notes_on_the_results": {"notes": ["The conductivity isn't settled, since the mesh of phonons is too coarse for it.", "The solution itself came to 3.95 W/(m K), as a mean over directions. That and the figures below may be far off, and count as no values. The force constants were fitted to the forces in 36 randomly displaced supercells, with Born charges found by perturbation theory in our DFT code with r²SCAN.", "By direction, the solution came to 3.40 W/(m K) in the plane of a and b, and 5.04 along c.", "The heat capacity is 2.92 MJ/(m³ K). In displacements as large as classical thermal motion's, the cubic forces are 17% of the harmonic ones. The strongest bonds set that figure, which says little of a loosely held atom. Over all the modes, most of which carry little heat, the phonons' widths are on average 2.0% of their frequencies. Four-phonon collisions make 7% of the scattering of those that carry the heat.", "Half of the heat is carried by phonons below 58 cm⁻¹, and nine tenths below 419, in a spectrum that reaches 1195 and whose widest gap runs from 1064 to 1165. Half is carried by free paths of over 40 nm, in modes that hold 0.31% of the heat capacity. Half is carried by phonons that are faster than 3.4 km/s, and half by those that live longer than 11 ps. These medians follow whichever modes still carry the heat, so more scattering can raise them.", "By frequency, in steps of 100 cm⁻¹ from zero, the shares of the heat are 74, 5, 5, 5, 4, 2 and 2%, with 3% above 700. By branch, counted from the lowest at each wavevector, the first 6 carry 28, 29, 14, 1, 1 and 1%, and the other 114 together 27%.", "These are the 8 modes with the largest shares of the heat on this mesh of 81 wavevectors, each with its number of equivalent wavevectors, its frequency, speed and lifetime, and their joint share: branch 3 at q = (0, 0, 1/9), ×2, 58 cm⁻¹, 6.8 km/s, 32 ps, 12.3%; branch 2 at q = (1/3, 0, 0), ×4, 55 cm⁻¹, 4.3 km/s, 14 ps, 7.8%; branch 1 at q = (1/3, 0, 0), ×4, 45 cm⁻¹, 3.5 km/s, 19 ps, 7.5%; branch 1 at q = (0, 0, 1/9), ×2, 32 cm⁻¹, 4.0 km/s, 56 ps, 7.3%; branch 2 at q = (0, 0, 1/9), ×2, 32 cm⁻¹, 4.0 km/s, 56 ps, 7.3%; branch 2 at q = (1/3, 0, 1/9), ×8, 61 cm⁻¹, 3.7 km/s, 11 ps, 7.0%; branch 1 at q = (1/3, 0, 1/9), ×8, 56 cm⁻¹, 3.3 km/s, 12 ps, 6.2%; branch 2 at q = (1/3, 1/3, 1/9), ×8, 69 cm⁻¹, 2.7 km/s, 8.0 ps, 2.3%. The modes nearest Γ also stand for the longer waves that the mesh misses, so their shares, and those of the lowest frequencies, depend on the mesh.", "It would be 6% higher without four-phonon scattering, 2% higher with one isotope of each element, and the same by relaxation times, which treat every collision as resisting the flow. Tunnelling between modes gives 23% of it, or 0.90 W/(m K), which is left out of the shares of the heat above. Our own correction for the longest sound waves, which phono3py's mesh samples poorly, gives 14% of the conductivity. In grains of 100 nm, whose walls scatter every phonon, it is 2.87 W/(m K), or 73% as much. That includes 0.90 W/(m K) of tunnelling, which was calculated again with the walls' scattering added to the modes' widths. Of the heat in those grains, tunnelling aside, half is carried below 70 cm⁻¹ and nine tenths below 525, and the lowest three branches carry 56%. With tunnelling, the conductivity within such a grain is 2.79 W/(m K) along a, 2.79 along b and 3.02 along c. Tunnelling isn't calculated again for the mean values without four-phonon scattering and with one isotope of each element, but is held at 0.90 W/(m K).", "By the fitted force constants, the lowest optical mode at Γ is 78 cm⁻¹, moving the atoms mostly along c, with 89% of its kinetic energy on Sm (87% on Sm2); and the lowest mode of the waves that double the cell, at X, is 62 cm⁻¹, moving the atoms mostly along c, with 76% of its kinetic energy on Sm (63% on Sm2 and 12% on Sm1), 12% on Si and 12% on N. A mode can be low because its atoms are heavy, so these shares needn't show which atom is held most loosely.", "A separate calculation of its harmonic spectrum, by frozen waves, found no imaginary mode at its own wavevectors."]}, "run_times": {"this_property": ["Drawing of randomly displaced supercells: 2 s on 4 vCPUs (AMD EPYC).", "Our DFT code, r²SCAN single point, 40 runs: from 11 s (120 atoms, 3 k-points) to 37 s (160 atoms, 4 k-points) on 16 vCPUs, summing to 15 min.", "Our DFT code, r²SCAN DFPT permittivity and Born charges with their ground state (40 atoms, 24 k-points, 96-point k-mesh for the field's response in a reduced basis): 63 s on one H100 GPU.", "phono3py and FourPhonon, phonon Boltzmann transport with three-phonon scattering and randomly sampled four-phonon processes, after a fit of force constants to given forces (40 atoms, 81 three-phonon q-points): 4.9 min on 16 vCPUs (AMD EPYC).", "Together these used 5.4 vCPU-hours and 63 s of an H100."]}}